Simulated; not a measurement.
{"formula": "PdSbTe3", "space_group": "C2/m", "property": "band gap", "method": {"name": "HSE06, without phonons or spin–orbit coupling, but for the values that name the coupling", "program": "dft", "known_error": "In our tests HSE06 closed several narrow gaps, of up to 0.3 eV, and an optical one of 0.75 eV. A zero can also be false where the real crystal has a lower symmetry."}, "notes": ["The calculation keeps the crystal's symmetry, so it could miss a gap that needs orbitals or charges to order, or atoms to pair."], "structure": {"cell": {"a": 12.134, "b": 4.062, "c": 11.59, "beta": 101.67}, "sites": [["Pd", "4i", 0.2119, 0, 0.1427], ["Sb", "4i", 0.0236, 0, 0.6363], ["Te", "4i", 0.1556, 0, 0.9026], ["Te", "4i", 0.3101, 0, 0.3764], ["Te", "4i", 0.4285, 0, 0.8285]], "relaxed_in": "r²SCAN+rVV10", "starting_structure": "a calculated one from the Alexandria database"}, "values": {"band_gap_eV": 0.0, "band_gap_with_spin_orbit_eV": 0.0}, "ground_state": {"method": "r²SCAN+rVV10", "program": "dft", "energy_above_hull_meV_per_atom": 94, "band_gap_eV": 0.0, "band_gap_with_spin_orbit_eV": 0.0, "magnetic_order": "none"}, "notes_on_the_results": {"notes": ["When HSE06 is made self-consistent with spin–orbit coupling, there is still no gap."]}, "run_times": {"this_property": ["HSE06 single point with band energies (10 atoms, 80 k-points, bands at 12 k-points): 49 s on 16 vCPUs (Intel Xeon).", "HSE06 single point (10 atoms, 80 k-points): 38 s on 16 vCPUs (Intel Xeon).", "r²SCAN+SOC single point with band energies (10 atoms, 108 k-points, with a search for the band edges over many further k-points): 55 s on 16 vCPUs (Intel Xeon).", "HSE06+SOC single point with band energies (10 atoms, 80 k-points, bands at 3 k-points): 7.3 min on 32 vCPUs (Intel Xeon).", "r²SCAN single point (10 atoms, 36 k-points): 14 s on 4 vCPUs (Intel Xeon).", "r²SCAN single point (10 atoms, 384 k-points): 19 s on 16 vCPUs (Intel Xeon).", "r²SCAN single point with band energies (10 atoms, 180 k-points, bands at 229 k-points): 33 s on 16 vCPUs (Intel Xeon).", "Together these used 4.8 vCPU-hours."]}}